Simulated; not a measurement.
{"material": "A free film of polar orthorhombic (Pca2₁) ZrO2 with (001) faces, 6 layers of cations thick, in a 1×2 cell, at its crystal's own lattice, with 2 × (OH⁻ added on the polarisation's positive face and H⁺ added on its negative one) in the cell, doped with 1 × (1 Hf for Zr) in the cell", "series": ["A free film of polar orthorhombic (Pca2₁) ZrO2 with (001) faces, 6 layers of cations thick, in a 1×2 cell, at its crystal's own lattice, with 2 × (OH⁻ added on the polarisation's positive face and H⁺ added on its negative one) in the cell, doped with 1 × (a dopant's neutral group) in the cell. What changes is the dopant.", "A free film of ZrO2, 6 layers of cations thick, with 4 in each, at its crystal's own lattice, doped with 1 × (1 Hf for Zr) in the cell. What changes is the phase and its face."], "method": "Plane-wave PAW DFT in VASP 6.6.1, with static nuclei and a 600 eV cutoff, on a neutral periodic film of Zr23HfO50H4 with 14 Å of vacuum and a dipole correction. It was cut from the crystal's r²SCAN+rVV10 structure (indexed on a cell of 5.273, 5.062 and 5.085 Å at 90.0°, 90.0° and 90.0°), with a face of 5.062 × 10.546 Å at 90.0°. Energies are on a 2×1 k-mesh that is shifted off Γ. Levels are on a 2×1 one with Γ, which can miss a band's edge, and so are HSE06's energies, as differences from r²SCAN+rVV10's. One-shot HSE06 is HSE06's energy and levels on r²SCAN+rVV10's orbitals, without self-consistency. There is no vibrational energy, substrate or electrode. The cell has 24 cation sites, 4 in each layer, so the dopants aren't dilute. At each depth the learned potential PET-MAD, with an electrostatic term of ours, searched their sites and surroundings, from the undoped film's r²SCAN+rVV10 structure. The dopants stay in the named layers of cations, or for an anion beside them, and anything that only balances their charge may lie about a layer further. The middle is only 2 layers under a face's, so it isn't the bulk. It is both central layers, which dopants may share, so the sign of the vacuum's step there can depend on which the search took. The faces' water and hydroxyls start as in the undoped film. Their protons may move, and their O may be replaced or taken, but they weren't otherwise searched again. A vacancy is the undoped film's site that ends empty, so one at an adsorbed water's or hydroxyl's place means that this has filled the vacancy in the lattice. r²SCAN+rVV10 relaxed the lowest few, with every atom free and steps from PET-MAD, and the other functionals' values are single points on the lowest that keeps the phase, or failing that the lowest. For the solution energy the undoped film takes up 1 cation of monoclinic HfO2 and gives off 1 cation of monoclinic ZrO2. By our own mark, a doped film keeps its phase if the bonds of the half of its cations that lie furthest from the dopants are, as vectors, within 0.16 Å of the undoped film's on average.", "known_errors": ["r²SCAN+rVV10's segregation energies, against 4 estimated from annealed surfaces (Y in ZrO2 and Al2O3, Ca in MgO and Mg in Al2O3): 143% off on average (our mark is 50%), and 3 are too large in size; 4 of 4 have the right sign. This missed our marks. Their trends across dopants, and the solution energies, are unchecked.", "The crystals' ionisation energies in HSE06, one-shot or self-consistent, against 9 from photoemission on oxides and GaN: 7% off on average (our mark is 10%), and 3 are too large in size; the changes between them are 71% off (mark 50%), and 24 of 27 go the right way. This missed our marks.", "A search with twice the effort, from another seed, found a lower form, by over 0.05 eV a cell, in 3 of 35 of the dopants' depths that keep their phase. The largest gain was 1.05 eV a cell, or 70% of their mean solution energy.", "With hydrogen on the faces, the levels depend on which of several nearly tied arrangements is lowest. In 33 of our first 94 watered films with several forms, those within 0.1 eV of each other differed by over 0.5 eV in the vacuum's step, and by up to 1.9 eV, or 30% of an ionisation energy.", "In PBEsol, Quantum ESPRESSO's energies for each area differ from VASP's by 1.1% on average, in 82 of our bare films.", "On average over the 319 of our bare ZrO2 films that had both, one-shot HSE06 differs from self-consistent HSE06 by 0.2% in the energy for each area, +0.05 eV (+0.6%) in the ionisation energy and +0.12 eV (+2.4%) in the gap.", "A dopant's own empty level may be further off. One-shot gaps are wider than self-consistent ones by 10% in TiO2, 32% in CeO2, and within 5% of them in our other compounds that had both.", "A doped film often has several nearly tied forms, and which is lowest can change the vacuum's step by 1 eV, or as much as its whole size."], "thickness_at_the_crystal's_density_nm": 1.53, "the_polarisation's_positive_face": "bottom", "segregation_energy_eV_per_Hf": {"about": "The film's energy with the dopants there, over that with them in its middle.", "in the top layer": {"r²SCAN+rVV10": 0.051, "r²SCAN": 0.043, "PBEsol": 0.03, "LDA": 0.02, "one-shot HSE06": 0.021, "methods_agree_on_the_sign": "too close to tell"}, "in the bottom layer": {"r²SCAN+rVV10": 0.025, "r²SCAN": 0.018, "PBEsol": 0.013, "LDA": 0.003, "one-shot HSE06": 0.003, "methods_agree_on_the_sign": "too close to tell"}}, "about_the_edges": "Against the vacuum beside each face. The film's own edges are its last filled and first empty levels, wherever in the film they lie.", "the_undoped_film's_own_edges_eV": {"r²SCAN+rVV10": {"top": {"ionisation_energy": 5.89, "electron_affinity": 1.75}, "bottom": {"ionisation_energy": 6.8, "electron_affinity": 2.66}, "gap": 4.14}, "one-shot HSE06": {"top": {"ionisation_energy": 6.64, "electron_affinity": 1.3}, "bottom": {"ionisation_energy": 7.55, "electron_affinity": 2.22}, "gap": 5.34}}, "about_the_sites": "Coordinations are Hoppe's effective ones, with their weighted bond lengths, and charges are Bader's.", "with_the_dopants": {"in the top layer": {"search": "PET-MAD relaxed 354 starts, of which 0 left the phase, and r²SCAN+rVV10 relaxed 3. Of PET-MAD's starts, 6 came from the forms that like dopants or hosts take. The others ended +0.06 and +0.06 eV from this one.", "r²SCAN+rVV10_change_in_the_bonds_far_from_them_A": 0.0, "that_change_in_each_layer_from_the_top_A": [0.03, 0.01, 0.0, 0.0, 0.0, 0.0], "solution_energy_eV_per_Hf": {"r²SCAN+rVV10": 0.059, "r²SCAN": 0.045, "PBEsol": 0.038, "LDA": 0.047, "one-shot HSE06": 0.029, "methods_agree_on_the_sign": "too close to tell"}, "change_from_the_undoped_film_in_the_top's_vacuum_over_the_bottom's_eV": {"r²SCAN+rVV10": 0.01, "r²SCAN": 0.01, "PBEsol": 0.0, "LDA": 0.01}, "the_film's_own_edges_eV": {"r²SCAN+rVV10": {"top": {"ionisation_energy": 5.9, "electron_affinity": 1.75}, "bottom": {"ionisation_energy": 6.8, "electron_affinity": 2.66}, "gap": 4.15}, "one-shot HSE06": {"top": {"ionisation_energy": 6.65, "electron_affinity": 1.31}, "bottom": {"ionisation_energy": 7.55, "electron_affinity": 2.22}, "gap": 5.34}}, "r²SCAN+rVV10_sites": [{"what": "Hf", "depth_under_the_top_layer_A": 0.05, "coordination": 5.7, "bond_A": 2.084, "bader_charge_e": 2.62}]}, "in the middle": {"search": "PET-MAD relaxed 183 starts, of which 0 left the phase, and r²SCAN+rVV10 relaxed 1. Of PET-MAD's starts, 9 came from the forms that like dopants or hosts take.", "r²SCAN+rVV10_change_in_the_bonds_far_from_them_A": 0.0, "that_change_in_each_layer_from_the_top_A": [0.0, 0.01, 0.01, 0.01, 0.0, 0.0], "solution_energy_eV_per_Hf": {"r²SCAN+rVV10": 0.008, "r²SCAN": 0.003, "PBEsol": 0.009, "LDA": 0.027, "one-shot HSE06": 0.008, "methods_agree_on_the_sign": "too close to tell"}, "change_from_the_undoped_film_in_the_top's_vacuum_over_the_bottom's_eV": {"r²SCAN+rVV10": -0.01, "r²SCAN": -0.02, "PBEsol": -0.01, "LDA": -0.01}, "the_film's_own_edges_eV": {"r²SCAN+rVV10": {"top": {"ionisation_energy": 5.88, "electron_affinity": 1.74}, "bottom": {"ionisation_energy": 6.81, "electron_affinity": 2.66}, "gap": 4.14}, "one-shot HSE06": {"top": {"ionisation_energy": 6.63, "electron_affinity": 1.29}, "bottom": {"ionisation_energy": 7.56, "electron_affinity": 2.22}, "gap": 5.33}}, "r²SCAN+rVV10_sites": [{"what": "Hf", "depth_under_the_top_layer_A": 5.15, "coordination": 6.6, "bond_A": 2.121, "bader_charge_e": 2.65}]}, "in the bottom layer": {"search": "PET-MAD relaxed 350 starts, of which 0 left the phase, and r²SCAN+rVV10 relaxed 3. Of PET-MAD's starts, 2 came from the forms that like dopants or hosts take. The others ended +0.00 and +0.03 eV from this one.", "r²SCAN+rVV10_change_in_the_bonds_far_from_them_A": 0.0, "that_change_in_each_layer_from_the_top_A": [0.0, 0.0, 0.0, 0.0, 0.01, 0.02], "solution_energy_eV_per_Hf": {"r²SCAN+rVV10": 0.033, "r²SCAN": 0.021, "PBEsol": 0.022, "LDA": 0.03, "one-shot HSE06": 0.011, "methods_agree_on_the_sign": "too close to tell"}, "change_from_the_undoped_film_in_the_top's_vacuum_over_the_bottom's_eV": {"r²SCAN+rVV10": -0.05, "r²SCAN": -0.06, "PBEsol": -0.05, "LDA": -0.05}, "the_film's_own_edges_eV": {"r²SCAN+rVV10": {"top": {"ionisation_energy": 5.89, "electron_affinity": 1.73}, "bottom": {"ionisation_energy": 6.86, "electron_affinity": 2.7}, "gap": 4.15}, "one-shot HSE06": {"top": {"ionisation_energy": 6.64, "electron_affinity": 1.3}, "bottom": {"ionisation_energy": 7.6, "electron_affinity": 2.27}, "gap": 5.34}}, "r²SCAN+rVV10_sites": [{"what": "Hf", "depth_under_the_top_layer_A": 12.62, "coordination": 5.7, "bond_A": 2.078, "bader_charge_e": 2.62}]}}, "r²SCAN+rVV10_structure_with_the_dopants_in_the_middle": {"cell_A": [[5.062, 0.0, 0.0], [0.0, 10.546, 0.0], [0.0, 0.0, 30.6]], "fractional_positions": {"H": "0.4317 0.6380 0.7709; 0.4699 0.1192 0.7705; 0.6890 0.4567 0.2425; 0.3081 0.1859 0.2291", "O": "0.4492 0.6591 0.7405; 0.9735 0.8988 0.7402; 0.4559 0.1064 0.7395; 0.5003 0.3814 0.7377; 0.0428 0.4183 0.6809; 0.9153 0.6699 0.6809; 0.9452 0.1638 0.6806; 0.4888 0.8682 0.6679; 0.9846 0.9039 0.6573; 0.4523 0.6093 0.6568; 0.4652 0.1157 0.6564; 0.5320 0.3635 0.6550; 0.9255 0.5701 0.5959; 0.0789 0.3149 0.5947; 0.9450 0.0704 0.5906; 0.0728 0.8101 0.5872; 0.5508 0.8837 0.5777; 0.5483 0.3828 0.5744; 0.4684 0.6356 0.5740; 0.4732 0.1331 0.5736; 0.0876 0.4375 0.5139; 0.9336 0.1848 0.5108; 0.0889 0.9346 0.5100; 0.9477 0.6814 0.5087; 0.5506 0.3675 0.4919; 0.5571 0.8662 0.4915; 0.4691 0.1161 0.4913; 0.4752 0.6184 0.4908; 0.0873 0.3141 0.4326; 0.9316 0.0622 0.4294; 0.1011 0.8096 0.4289; 0.9274 0.5609 0.4287; 0.5421 0.3836 0.4096; 0.4637 0.1301 0.4090; 0.4697 0.6324 0.4064; 0.5633 0.8813 0.4058; 0.9014 0.2006 0.3539; 0.0945 0.9376 0.3513; 0.9388 0.6891 0.3497; 0.0812 0.4429 0.3497; 0.4362 0.1269 0.3274; 0.5346 0.3686 0.3272; 0.5533 0.8756 0.3197; 0.4734 0.6213 0.3192; 0.8738 0.0578 0.2837; 0.0589 0.3080 0.2716; 0.1219 0.8226 0.2673; 0.9281 0.5725 0.2645; 0.5393 0.3976 0.2437; 0.4293 0.1249 0.2416", "Zr": "0.1902 0.7818 0.7040; 0.7499 0.0065 0.6989; 0.6858 0.5028 0.6979; 0.2946 0.2649 0.6973; 0.7482 0.7403 0.6199; 0.7400 0.2308 0.6143; 0.2670 0.9807 0.6141; 0.2676 0.4873 0.6138; 0.7387 0.5182 0.5330; 0.2766 0.2647 0.5322; 0.7458 0.0145 0.5317; 0.2706 0.4864 0.4512; 0.7386 0.2317 0.4497; 0.7538 0.7340 0.4489; 0.2764 0.9824 0.4486; 0.2626 0.2665 0.3701; 0.7228 0.5124 0.3672; 0.3028 0.7702 0.3653; 0.7405 0.0238 0.3643; 0.8088 0.7363 0.2911; 0.2358 0.9966 0.2871; 0.2366 0.4698 0.2863; 0.7051 0.2348 0.2845", "Hf": "0.2802 0.7649 0.5313"}}, "run_times": ["a crystal's r²SCAN+rVV10 relaxation in VASP, with steps from PET-MAD, 3 runs (12 atoms): 274 to 1,361 s each on 16 vCPUs (AMD EPYC).", "a search of the faces with the learned potential PET-MAD, 4 runs (36 to 78 atoms): 276 to 700 s each on 16 vCPUs (AMD EPYC, Intel Xeon).", "a film's r²SCAN+rVV10 relaxation in VASP, with steps from PET-MAD, 11 runs (78 atoms): 824 to 2,158 s each on 16 vCPUs (AMD EPYC, Intel Xeon).", "a search of the dopants' sites with the learned potential PET-MAD, 10 runs (78 atoms): 115 to 194 s each on 32 vCPUs (AMD EPYC, Intel Xeon).", "a search of the dopants' sites with the learned potential PET-MAD, 6 runs (78 atoms): 21 to 152 s each on 8 vCPUs (AMD EPYC, Intel Xeon).", "a film's single points in VASP, in r²SCAN+rVV10, r²SCAN, PBEsol and the LDA, with Bader's charges by critic2, 4 runs (78 atoms): 1,945 to 3,666 s each on 16 vCPUs (AMD EPYC, Intel Xeon).", "a film's one-shot HSE06 single point in VASP, after one in r²SCAN+rVV10, 4 runs (78 atoms): 768 to 957 s each on 32 vCPUs (AMD EPYC, Intel Xeon).", "a crystal's single points in VASP, in r²SCAN+rVV10, r²SCAN, PBEsol and the LDA, with Bader's charges by critic2 (24 atoms): 511 s on 8 vCPUs (AMD EPYC).", "a crystal's one-shot HSE06 single point in VASP, after one in r²SCAN+rVV10 (24 atoms): 177 s on 16 vCPUs (AMD EPYC).", "a crystal's single points in VASP, in r²SCAN+rVV10, r²SCAN, PBEsol and the LDA, with Bader's charges by critic2, 2 runs (12 atoms): 176 to 179 s each on 16 vCPUs (AMD EPYC).", "a crystal's one-shot HSE06 single point in VASP, after one in r²SCAN+rVV10, 2 runs (12 atoms): 135 to 197 s each on 8 vCPUs (AMD EPYC)."]}